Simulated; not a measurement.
{"material": "amorphous SiO₂/largely crystalline HfO₂ with an oxide layer of 75% Sn and 25% Lu", "family": "dipole layers between amorphous silica and largely crystalline hafnia", "design": {"dopant": "Lu", "codopant": "Sn", "share": 75}, "added_cations_1e14_per_cm2": {"Lu": 1.81, "Sn": 5.44}, "method": "Learned potentials made this structure. NEP89 quenched the two films, and PET-MAD relaxed them, and then, with every mass set to 25 u, melted the middle of the stack at 5000 K, held it at 3200 K for 4.5 ps, cooled it to 1400 K in 9 ps and then to 100 K, and relaxed it. r²SCAN at 500 eV (PAW, Γ point, dipole correction) then relaxed it for up to 12 steps, towards 0.12 eV/Å. Atoms tagged 0 stayed where the potentials put them, and those tagged 2 moved as one body. The undoped stacks' and crystalline oxides' values were calculated beforehand in the DFT code, with the same PAW files. A threshold shift is the vacuum step of a blank, which is the same stack with a layer of HfO₂, less this stack's.", "check_against_measurements": "This method missed its check: for six elements, differences between mean shifts were 0.32 V off, where 0.25 was allowed and predicting no change gives 0.44. That supports a large change's direction, and not its size. The other quantities are unchecked. No measured shift was compared for Lu. No measured shift was compared for Sn.", "limits": "There is no silicon channel, gate metal or fixed charge, and the layer was put at the interface by hand. The potentials have no explicit long-range electrostatics. PET-MAD's energies favour large dipoles more than r²SCAN's do, so it probably exaggerates differences between layers. The slab's free faces can set its gap. The melt's height is fixed by an assumed volume for each oxide, which the added thickness mostly repeats.", "note": "This is one small glass. Its step scatters from glass to glass by 0.6 to 1.2 V, depending on the layer, so only the mean of many is a prediction. A state's shares are as the DFT code divides it among the atoms, and another division would give other shares.", "zero_of_the_shifts": "The blank only adds HfO₂ to HfO₂, which should shift nothing, yet its vacuum step lies 0.26 ± 0.05 V from that of the stack with no layer, for an unknown cause. So the zero of these shifts is unsure by about that much, and those from the blank were mostly more negative than the measured ones. This layer's mean shift is negative from the blank and positive from the stack with no layer, so the calculation doesn't show which way it moves a threshold.", "threshold_shift_of_all_cells_V": {"mean": -0.09, "standard_error": 0.071, "cells": 122, "mean_from_the_stack_with_no_layer": 0.162}, "left_out_of_the_mean_because": "the gap was under 0.2 eV", "r2SCAN": {"vacuum_step_hafnia_less_silica_eV": -1.884, "slab_gap_eV": 0.044, "highest_filled_state_shares": {"O": 0.94, "Si": 0.04, "Hf": 0.0, "Sn": 0.01, "Lu": 0.0}, "lowest_empty_state_shares": {"O": 0.61, "Si": 0.03, "Hf": 0.01, "Sn": 0.33, "Lu": 0.02}, "threshold_shift_V": 1.088, "largest_force_left_eV_per_angstrom": 0.072, "dopants": {"Lu": {"effective_coordination_number": 5.96, "oxygen_bond_angstrom": 2.261, "share_of_its_oxygens_on_Si": 0.54, "share_of_its_oxygens_on_Hf": 0.46}, "Sn": {"effective_coordination_number": 4.71, "oxygen_bond_angstrom": 2.017, "share_of_its_oxygens_on_Si": 0.48, "share_of_its_oxygens_on_Hf": 0.48}}, "Si_O_Si_bridges": 39, "oxygens_on_one_Si": 18, "O_O_bonds": 0}, "structure_from_the_learned_potentials": {"cell_angstrom": [10.5, 10.5, 29.0], "elements": "O Si O O Si O O O Si O O O Si Si O O Si O O Si Si Si O O O O O O O Si Si O O Si O Si Si O Si O O O O O O O Si O O Si O Si O Si O Si O O O Si O O O Si O O Si Si O O O O O O Hf O O Hf O Hf O Hf O O Hf O O O O O O Hf O O Hf Hf O O Hf O Hf O O O O O O Hf Hf Hf O Hf O Hf Hf O Hf O O O O Hf O O O Hf Hf O O Hf O O O Hf O O Hf O O O Hf O O O Sn Sn Sn O O O O O Sn Lu O O O O O O O Sn Sn O O O Lu", "tags": "11101001111001111000000001101101110011010000100011111010011010010000101122212222121121212211212111112211211111222112112211221221122212111222122111111111111111111111111", "positions_angstrom": [[0.923, 8.414, 17.527], [0.554, 9.139, 16.096], [7.391, 7.922, 10.242], [5.727, 4.44, 7.224], [5.975, 8.338, 10.881], [9.86, 3.636, 5.824], [4.069, 10.345, 7.563], [9.458, 9.375, 10.394], [8.775, 4.5, 12.84], [6.842, 3.82, 9.59], [7.028, 8.464, 15.221], [3.89, 1.062, 5.22], [5.192, 7.603, 6.008], [6.039, 1.019, 10.945], [1.386, 5.864, 11.115], [5.986, 6.168, 8.993], [2.722, 5.051, 10.684], [2.062, 2.992, 5.573], [9.553, 6.292, 5.982], [6.739, 4.906, 8.382], [4.602, 10.347, 6.018], [10.162, 10.208, 6.45], [0.714, 2.523, 7.761], [4.682, 3.587, 5.136], [3.867, 2.398, 7.479], [0.589, 10.052, 12.415], [5.972, 9.945, 11.149], [0.279, 1.008, 5.653], [8.956, 2.362, 9.082], [8.502, 8.632, 9.285], [3.622, 2.554, 5.859], [10.208, 7.576, 12.189], [5.351, 1.756, 12.284], [9.819, 9.166, 11.979], [6.201, 0.14, 6.185], [4.479, 6.776, 8.852], [2.069, 2.541, 15.748], [0.582, 1.556, 10.219], [4.22, 1.172, 8.505], [2.488, 3.429, 10.668], [7.399, 4.626, 5.248], [4.439, 8.884, 5.31], [8.222, 4.952, 7.695], [5.248, 6.187, 5.214], [5.507, 1.392, 9.461], [1.017, 6.368, 7.69], [5.783, 4.693, 5.632], [9.318, 7.638, 8.318], [7.508, 1.723, 11.12], [0.628, 6.313, 12.481], [3.006, 1.03, 9.555], [2.113, 1.813, 10.608], [3.268, 2.686, 16.826], [8.778, 4.847, 6.149], [10.101, 0.006, 16.217], [7.301, 9.563, 6.688], [8.658, 9.953, 5.909], [8.418, 3.182, 13.715], [3.388, 5.685, 9.366], [10.303, 7.266, 7.074], [3.714, 5.161, 12.004], [10.142, 0.188, 8.004], [4.367, 7.405, 7.379], [8.068, 3.012, 10.247], [7.586, 9.566, 8.291], [0.325, 8.695, 6.42], [10.347, 1.604, 8.772], [0.586, 2.57, 6.145], [8.796, 4.03, 11.277], [6.732, 8.081, 6.285], [10.018, 8.311, 15.13], [4.616, 7.958, 10.006], [8.694, 9.466, 21.849], [5.194, 6.743, 22.049], [1.695, 8.217, 23.434], [6.902, 0.073, 20.236], [3.436, 1.821, 23.858], [10.441, 0.38, 22.328], [5.188, 4.213, 21.852], [10.441, 5.629, 22.335], [10.397, 5.312, 20.22], [5.197, 8.216, 23.439], [3.521, 5.395, 20.233], [1.773, 0.498, 18.202], [6.942, 0.379, 22.335], [3.216, 8.199, 19.552], [6.94, 1.818, 23.863], [5.047, 5.137, 18.235], [10.444, 9.512, 23.801], [1.692, 6.742, 22.046], [5.27, 7.671, 18.2], [8.78, 3.888, 19.697], [1.691, 1.493, 22.042], [0.664, 2.425, 16.465], [8.688, 2.965, 23.439], [1.569, 9.46, 19.626], [5.244, 0.061, 18.236], [3.429, 8.908, 12.949], [6.983, 1.331, 18.649], [4.932, 6.17, 14.438], [1.689, 2.965, 23.436], [6.948, 9.512, 23.812], [1.679, 5.623, 18.439], [8.582, 2.522, 18.11], [3.444, 7.073, 23.858], [0.011, 8.083, 19.862], [6.715, 5.68, 16.413], [5.282, 3.894, 19.79], [10.251, 1.309, 17.988], [3.55, 6.523, 18.483], [10.441, 1.818, 23.859], [3.442, 5.63, 22.333], [8.693, 6.743, 22.047], [3.65, 1.357, 18.443], [1.68, 4.162, 19.815], [8.691, 1.496, 22.046], [10.288, 6.61, 18.35], [10.455, 5.905, 16.396], [3.446, 9.515, 23.81], [10.446, 7.07, 23.863], [6.957, 8.071, 19.978], [8.693, 9.153, 19.706], [5.2, 9.463, 21.853], [5.192, 1.492, 22.049], [6.863, 5.314, 20.118], [8.695, 8.216, 23.436], [6.942, 5.628, 22.337], [3.346, 2.89, 19.707], [8.674, 5.299, 18.331], [3.442, 0.379, 22.332], [6.932, 4.261, 23.813], [1.698, 9.464, 21.849], [3.461, 0.139, 20.181], [5.188, 2.967, 23.438], [7.02, 2.764, 20.112], [10.392, 0.169, 20.059], [5.204, 9.15, 19.708], [8.683, 4.215, 21.855], [6.946, 7.069, 23.864], [1.689, 4.214, 21.852], [4.016, 7.04, 12.953], [10.434, 4.261, 23.809], [3.437, 4.264, 23.81], [5.287, 3.211, 14.472], [6.785, 2.103, 13.788], [8.541, 9.68, 14.904], [1.591, 5.754, 15.48], [1.836, 6.564, 13.621], [0.209, 2.877, 19.376], [10.287, 5.075, 13.131], [8.545, 0.031, 18.231], [3.281, 6.042, 16.452], [6.89, 6.632, 14.679], [3.603, 3.043, 13.091], [5.437, 2.59, 18.124], [1.924, 9.442, 15.298], [8.606, 7.798, 18.081], [2.552, 1.376, 12.104], [8.569, 9.61, 12.91], [2.28, 3.949, 14.801], [7.724, 5.67, 13.196], [2.177, 10.293, 13.51], [6.987, 6.561, 18.386], [5.794, 7.542, 12.275], [2.591, 1.53, 14.552], [7.339, 0.781, 15.079], [4.85, 4.474, 16.215]]}, "structure_after_r2SCAN": {"cell_angstrom": [10.5, 10.5, 29.0], "elements": "O Si O O Si O O O Si O O O Si Si O O Si O O Si Si Si O O O O O O O Si Si O O Si O Si Si O Si O O O O O O O Si O O Si O Si O Si O Si O O O Si O O O Si O O Si Si O O O O O O Hf O O Hf O Hf O Hf O O Hf O O O O O O Hf O O Hf Hf O O Hf O Hf O O O O O O Hf Hf Hf O Hf O Hf Hf O Hf O O O O Hf O O O Hf Hf O O Hf O O O Hf O O Hf O O O Hf O O O Sn Sn Sn O O O O O Sn Lu O O O O O O O Sn Sn O O O Lu", "tags": "11101001111001111000000001101101110011010000100011111010011010010000101122212222121121212211212111112211211111222112112211221221122212111222122111111111111111111111111", "positions_angstrom": [[0.889, 8.432, 17.27], [0.558, 9.18, 15.847], [7.416, 7.903, 10.246], [5.727, 4.44, 7.224], [6.042, 8.345, 10.929], [9.86, 3.636, 5.824], [4.069, 10.345, 7.563], [9.392, 9.499, 10.327], [8.722, 4.517, 12.764], [6.837, 3.836, 9.601], [6.975, 8.444, 15.106], [3.89, 1.062, 5.22], [5.192, 7.603, 6.008], [6.044, 1.032, 10.917], [1.234, 5.778, 10.881], [5.993, 6.186, 8.978], [2.606, 5.018, 10.475], [2.062, 2.992, 5.573], [9.553, 6.292, 5.982], [6.739, 4.906, 8.382], [4.602, 10.347, 6.018], [10.162, 10.208, 6.45], [0.714, 2.523, 7.761], [4.682, 3.587, 5.136], [3.867, 2.398, 7.479], [0.519, 10.088, 12.371], [5.971, 9.949, 11.075], [0.279, 1.008, 5.653], [8.944, 2.362, 9.029], [8.508, 8.638, 9.26], [3.622, 2.554, 5.859], [10.117, 7.613, 11.919], [5.321, 1.762, 12.216], [9.757, 9.222, 11.892], [6.201, 0.14, 6.185], [4.479, 6.776, 8.852], [1.795, 2.699, 15.443], [0.547, 1.533, 10.221], [4.22, 1.172, 8.505], [2.452, 3.399, 10.459], [7.399, 4.626, 5.248], [4.439, 8.884, 5.31], [8.222, 4.952, 7.695], [5.248, 6.187, 5.214], [5.502, 1.411, 9.44], [1.017, 6.368, 7.69], [5.783, 4.693, 5.632], [9.318, 7.638, 8.318], [7.514, 1.718, 11.075], [0.52, 6.35, 12.218], [2.976, 0.966, 9.5], [2.089, 1.798, 10.509], [2.869, 2.975, 16.622], [8.778, 4.847, 6.149], [10.034, -0.013, 15.988], [7.301, 9.563, 6.688], [8.658, 9.953, 5.909], [8.376, 3.235, 13.686], [3.359, 5.679, 9.228], [10.303, 7.266, 7.074], [3.58, 5.166, 11.8], [10.142, 0.188, 8.004], [4.367, 7.405, 7.379], [8.076, 3.001, 10.208], [7.586, 9.566, 8.291], [0.325, 8.695, 6.42], [10.347, 1.604, 8.772], [0.586, 2.57, 6.145], [8.849, 3.992, 11.225], [6.732, 8.081, 6.285], [10.076, 8.336, 14.858], [4.606, 7.811, 10.191], [8.405, 9.614, 21.436], [4.906, 6.892, 21.635], [1.406, 8.366, 23.021], [6.625, 0.234, 19.81], [3.148, 1.97, 23.445], [10.152, 0.529, 21.915], [4.899, 4.362, 21.438], [10.152, 5.778, 21.922], [10.126, 5.443, 19.81], [4.908, 8.365, 23.025], [3.218, 5.551, 19.837], [1.512, 0.631, 17.824], [6.654, 0.528, 21.922], [2.977, 8.352, 19.238], [6.651, 1.967, 23.45], [4.723, 5.327, 17.875], [10.156, 9.661, 23.388], [1.404, 6.891, 21.633], [4.985, 7.838, 17.8], [8.494, 4.027, 19.288], [1.402, 1.642, 21.629], [0.338, 2.523, 16.033], [8.4, 3.114, 23.026], [1.313, 9.586, 19.244], [4.951, 0.22, 17.824], [3.381, 8.993, 12.736], [6.699, 1.484, 18.207], [4.691, 6.182, 14.105], [1.4, 3.113, 23.022], [6.659, 9.661, 23.398], [1.417, 5.713, 18.052], [8.306, 2.675, 17.704], [3.155, 7.221, 23.445], [-0.272, 8.233, 19.483], [6.446, 5.815, 16.064], [5.002, 4.056, 19.389], [9.978, 1.454, 17.612], [3.237, 6.715, 18.092], [10.152, 1.966, 23.446], [3.153, 5.778, 21.92], [8.404, 6.892, 21.634], [3.367, 1.513, 18.071], [1.434, 4.268, 19.413], [8.402, 1.644, 21.633], [10.034, 6.705, 18.005], [10.188, 5.928, 16.077], [3.158, 9.664, 23.396], [10.157, 7.219, 23.449], [6.689, 8.23, 19.543], [8.425, 9.309, 19.297], [4.911, 9.612, 21.44], [4.904, 1.64, 21.636], [6.578, 5.477, 19.706], [8.406, 8.365, 23.023], [6.653, 5.777, 21.923], [3.101, 3.015, 19.38], [8.389, 5.45, 17.95], [3.153, 0.528, 21.919], [6.643, 4.41, 23.399], [1.41, 9.613, 21.435], [3.192, 0.294, 19.782], [4.9, 3.116, 23.024], [6.731, 2.916, 19.682], [10.114, 0.311, 19.643], [4.929, 9.31, 19.296], [8.394, 4.364, 21.441], [6.657, 7.218, 23.45], [1.4, 4.362, 21.439], [3.859, 7.111, 12.606], [10.145, 4.41, 23.396], [3.148, 4.413, 23.396], [5.186, 3.258, 14.337], [6.738, 2.149, 13.776], [8.472, 9.658, 14.814], [1.308, 5.86, 15.117], [1.75, 6.686, 13.294], [-0.065, 3.012, 18.98], [10.21, 5.185, 13.04], [8.266, 0.174, 17.8], [2.983, 6.241, 16.07], [6.64, 6.739, 14.29], [3.562, 3.113, 12.916], [5.147, 2.761, 17.701], [1.963, 9.525, 15.148], [8.387, 7.948, 17.682], [2.551, 1.409, 12.0], [8.488, 9.605, 12.82], [2.066, 4.058, 14.461], [7.614, 5.655, 12.988], [2.157, 10.368, 13.372], [6.72, 6.74, 17.958], [5.844, 7.639, 12.377], [2.491, 1.623, 14.409], [7.288, 0.797, 15.042], [4.555, 4.642, 15.894]]}, "run_times": ["melt and quench of 2 cells with the learned potential PET-MAD, 64 runs (167 atoms): 2,305 to 6,877 s each on 4 vCPUs (AMD EPYC, Intel Xeon).", "r²SCAN relaxation, 128 runs (167 atoms): 154 to 1,148 s each on 16 vCPUs (AMD EPYC, Intel Xeon).", "HSE06 single point, 4 runs (167 atoms): 559 to 958 s each on 16 vCPUs (AMD EPYC, Intel Xeon)."]}